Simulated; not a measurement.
{"formula": "HfNbGe", "space_group": "Pnma", "property": "electric field gradients and quadrupole couplings", "method": {"name": "r²SCAN", "program": "dft", "known_error": "In our tests on 74 crystals, 83 quadrupole couplings of various elements lay typically 10% from the measured ones, and within 25% four times in five, though small ones can be far off."}, "notes": ["The gradients are for atoms at rest. Vzz is the tensor's principal value of largest size. A coupling is the size of eQVzz/h, for the isotope's tabulated quadrupole moment Q (Stone, IAEA, INDC(NDS)-0833, 2021).", "Spin–orbit coupling is left out, which can move the gradients at and beside Hf. In our tests it moved some heavy elements' by next to nothing, and Bi's in Bi₂Se₃ by over half."], "caution": "Some of these results are doubtful; see the notes after them.", "values": {"sites": {"Hf": {"Vzz_1e21_V_per_m2": 4.39, "asymmetry": 0.39, "isotope": "177Hf", "quadrupole_coupling_size_MHz": 358, "highest_NQR_line_MHz": 75.5}, "Nb": {"Vzz_1e21_V_per_m2": -2.47, "asymmetry": 0.06, "Vzz_axis": "at 80° to its shortest bond (to Ge)", "isotope": "93Nb", "quadrupole_coupling_size_MHz": 19.1, "highest_NQR_line_MHz": 3.18}, "Ge": {"Vzz_1e21_V_per_m2": -4.44, "asymmetry": 0.64, "isotope": "73Ge", "quadrupole_coupling_size_MHz": 21.0, "highest_NQR_line_MHz": 3.39}}}, "structure": {"cell": {"a": 7.025, "b": 3.635, "c": 8.554}, "sites": [["Hf", "4c", 0.0491, 0.25, 0.1641], ["Nb", "4c", 0.1299, 0.25, 0.5579], ["Ge", "4c", 0.2483, 0.25, 0.8576]], "relaxed_in": "r²SCAN", "starting_structure": "a guess, made by putting other elements into another crystal's structure, and relaxing or resizing it with learned potentials"}, "ground_state": {"method": "r²SCAN", "program": "dft", "energy_above_hull_meV_per_atom": 0, "magnetic_order": "none"}, "notes_on_the_results": {"notes": ["Among the atoms of Nb, Vzz lies along 2 different directions.", "By Löwdin's projections, Nb's d orbitals hold 4.39 electrons, and dxy + dx²−y² − (dxz + dyz)/2 − dz² is −0.11, with z along the axis of Vzz. These counts move charge from anions to cations, so they compare only between sites with like neighbours, and to about 0.03 electron. A positive imbalance makes Vzz more positive, but uneven p orbitals, which aren't counted, often outweigh it.", "At Hf and Ge, a coarser mesh of k-points may change the gradient by up to a quarter, or by 0.04 × 10²¹ V/m² where it is small."]}, "run_times": {"this_property": ["r²SCAN single point with electric field gradients (12 atoms, 900 k-points): 20 s on 16 vCPUs (AMD EPYC).", "r²SCAN single point with electric field gradients (12 atoms, 400 k-points): 31 s on 4 vCPUs (AMD EPYC).", "r²SCAN single point (12 atoms, 400 k-points): 60 s on 4 vCPUs (AMD EPYC).", "Together these used 11 vCPU-minutes."]}}